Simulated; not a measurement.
{"material": "amorphous Hf₇₁Y₁₉Si₁₀ oxide", "family": "amorphous high-κ oxides", "design": {"base": "Hf", "second": "Y", "second_percent": 19, "third": "Si", "third_percent": 10, "fourth": null, "fourth_percent": 0, "nitrogen": 0}, "nominal_atomic_percent": {"Hf": 24.44, "O": 65.58, "Si": 3.44, "Y": 6.54}, "method": "One cell of this glass, which learned potentials quenched from the melt and DFT then relaxed. One cell's values scatter about the glass's. Springs kept the hot anions from pairing. So fast a quench leaves more disorder than a real glass has, and the composition may really crystallise or unmix. VASP then calculated the cells in r²SCAN+rVV10 at one k-point, without spin. A cell counts as relaxed if no force is over 0.15 eV/Å. A learned potential proposes how the ions follow a strain or a field, and directions in which it slides are pinned. That can leave one cell's modulus a fifth too high. The moduli are Voigt's averages, an upper bound. Neighbours are counted within 1.32 times the cation's usual distance to its three nearest anions, and their means are over the cations. The mean bond length averages each kind of bond's median. The formation energy is from the elements' crystals and molecules, whose runs had their own cutoff and k-meshes, with no correction. The electrons' responses are plain r²SCAN's. The spectrum is of independent electrons on a finer mesh, with the empty bands raised by HSE06's shift. Tauc's line is fitted where α is 30,000 to 200,000 per cm, and no gap is given where it ends well below the cells' lowest transitions. The index is at 633 nm, from ε∞ in a finite field, with that spectrum's dispersion.", "check_against_measurements": {"summary": "Against measurements on dense films and bulk glasses of oxides and oxynitrides, this method's mean error, and its root-mean-square error in a change, were: density 1% low and 5% (45 cases); Young's modulus 18% low and 21% (29 cases); index 1% high and 3% (34 cases); dielectric constant κ 3% low and 37% (76 cases); Tauc gap 13% low and 23% (31 cases, and 1 with no value). Over amorphous materials of all sorts, they were 1% high and 2% for 50 bond lengths, and 1% high and 13% for 53 coordination numbers. No formation energy or thermal conductivity was compared.", "properties": {"density": {"bar": "met", "least_change_taken_as_resolved": "12%"}, "Young's modulus": {"bar": "missed, with an error in a change of 21% (23% among films), against a bar of 11% and 64% for predicting no change", "least_change_taken_as_resolved": "26%"}, "refractive index": {"bar": "missed, with an error in a change of 4.1% among films, against a bar of 3.5% and 19% for predicting no change", "least_change_taken_as_resolved": "7%"}, "dielectric constant κ": {"bar": "missed, with an error in a change of 37% (45% among films), against a bar of 15% and 90% for predicting no change", "least_change_taken_as_resolved": "57%"}, "Tauc gap": {"bar": "missed, with an error in a change of 23%, against a bar of 9% and 39% for predicting no change", "least_change_taken_as_resolved": "26%"}, "mean bond length": {"bar": "missed, with an error in a change of 2.7% among films, against a bar of 2% and 22% for predicting no change", "least_change_taken_as_resolved": "4%"}, "mean coordination number": {"bar": "missed, with an error in a change of 13% (15% among films), against a bar of 10% and 69% for predicting no change", "least_change_taken_as_resolved": "17%"}}}, "atoms_in_the_cell": {"Hf": 24, "O": 65, "Si": 4, "Y": 6}, "density_g_per_cm3": 7.586, "youngs_modulus_gpa": 134.151, "mean_coordination": 5.941, "mean_bond_length_angstrom": 2.092, "formation_energy_ev_per_atom": -3.666, "bulk_modulus_gpa": 111.367, "shear_modulus_gpa": 51.627, "failures": [], "structure_from_the_learned_potential": {"cubic_cell_side_angstrom": 10.978, "positions_angstrom": {"Hf": [[4.003, 3.152, 1.737], [10.163, 6.782, 4.782], [7.025, 9.19, 4.844], [9.487, 9.177, 0.36], [6.321, 5.728, 10.164], [4.5, 9.209, 7.089], [1.032, 9.949, 5.096], [2.517, 6.134, 8.852], [10.676, 1.496, 7.014], [10.224, 7.185, 8.822], [2.604, 6.424, 5.165], [7.537, 6.61, 6.673], [0.228, 4.467, 7.162], [8.874, 10.025, 8.002], [4.456, 3.249, 9.267], [7.076, 2.884, 0.805], [1.655, 2.307, 9.716], [4.05, 8.741, 10.344], [1.232, 9.83, 8.524], [10.241, 2.038, 1.454], [3.933, 8.737, 3.447], [1.736, 7.458, 1.425], [6.296, 0.052, 10.395], [5.436, 3.857, 5.433]], "O": [[8.779, 8.032, 7.671], [7.217, 4.96, 5.572], [8.835, 1.944, 10.738], [6.972, 2.297, 5.089], [4.648, 5.394, 9.099], [2.398, 9.957, 10.118], [3.292, 8.81, 1.46], [9.814, 5.966, 6.563], [8.063, 4.288, 10.345], [6.068, 7.973, 6.334], [5.87, 3.217, 2.535], [5.217, 3.225, 7.314], [6.677, 1.012, 1.219], [1.048, 0.944, 5.553], [8.773, 1.046, 7.693], [5.695, 7.555, 0.095], [7.485, 10.216, 6.458], [9.374, 5.573, 3.456], [9.579, 1.507, 3.45], [1.309, 2.81, 7.448], [7.185, 6.007, 1.208], [10.303, 9.935, 4.019], [9.928, 3.26, 8.476], [7.911, 8.53, 1.419], [0.17, 3.357, 2.716], [2.358, 10.068, 3.584], [0.62, 5.804, 1.868], [2.459, 10.064, 6.904], [8.045, 10.097, 9.953], [5.814, 7.872, 2.853], [0.296, 8.744, 1.234], [4.292, 2.336, 4.857], [4.216, 5.334, 5.097], [0.315, 5.49, 8.917], [5.363, 9.71, 8.994], [0.57, 0.81, 8.801], [7.763, 10.596, 3.587], [9.578, 7.121, 10.705], [1.999, 5.569, 6.92], [8.395, 7.706, 4.967], [2.525, 4.152, 9.468], [3.353, 2.301, 0.035], [7.326, 6.068, 8.548], [10.14, 3.175, 5.917], [0.823, 7.867, 5.167], [3.258, 1.708, 8.642], [4.721, 10.413, 0.396], [5.434, 3.954, 0.077], [9.603, 10.89, 1.589], [10.351, 9.283, 9.433], [4.887, 0.175, 6.766], [5.262, 10.042, 4.286], [6.111, 1.808, 9.472], [2.647, 4.287, 2.571], [3.59, 8.182, 5.41], [1.106, 7.795, 8.385], [0.94, 1.377, 0.554], [3.701, 7.873, 8.439], [2.639, 7.008, 10.699], [3.841, 1.349, 2.441], [10.568, 3.699, 0.023], [0.934, 5.261, 4.448], [10.648, 10.219, 6.944], [8.582, 3.416, 1.969], [2.704, 7.065, 3.198]], "Si": [[1.11, 4.625, 2.925], [9.356, 3.303, 9.961], [9.309, 10.913, 3.223], [6.646, 7.53, 1.507]], "Y": [[6.665, 1.366, 7.107], [3.078, 1.44, 6.443], [2.645, 0.04, 1.225], [8.758, 3.514, 4.294], [9.42, 5.424, 1.251], [5.8, 1.111, 3.481]]}}, "structure_relaxed_by_dft": {"cubic_cell_side_angstrom": 10.933, "positions_angstrom": {"Hf": [[3.988, 3.156, 1.742], [10.122, 6.782, 4.756], [6.974, 9.133, 4.821], [9.447, 9.12, 0.337], [6.3, 5.714, 10.13], [4.478, 9.184, 7.055], [1.035, 9.906, 5.085], [2.519, 6.114, 8.81], [10.628, 1.495, 6.967], [10.174, 7.135, 8.751], [2.599, 6.399, 5.145], [7.507, 6.579, 6.644], [0.237, 4.456, 7.107], [8.834, 9.986, 7.965], [4.428, 3.245, 9.229], [7.027, 2.878, 0.79], [1.635, 2.308, 9.693], [4.035, 8.713, 10.304], [1.227, 9.793, 8.493], [10.18, 2.001, 1.448], [3.912, 8.697, 3.436], [1.735, 7.425, 1.414], [6.274, 0.055, 10.367], [5.429, 3.843, 5.386]], "O": [[8.736, 8.012, 7.608], [7.214, 4.926, 5.545], [8.792, 1.912, 10.676], [6.949, 2.281, 5.065], [4.641, 5.399, 9.041], [2.386, 9.919, 10.086], [3.294, 8.762, 1.451], [9.78, 5.969, 6.553], [8.021, 4.263, 10.301], [6.033, 7.932, 6.315], [5.859, 3.223, 2.535], [5.174, 3.22, 7.273], [6.662, 1.003, 1.233], [1.044, 0.952, 5.502], [8.734, 1.047, 7.663], [5.68, 7.535, 0.112], [7.437, 10.182, 6.432], [9.341, 5.568, 3.429], [9.545, 1.47, 3.451], [1.302, 2.797, 7.42], [7.147, 5.956, 1.222], [10.246, 9.838, 4.008], [9.871, 3.257, 8.411], [7.904, 8.469, 1.445], [0.129, 3.344, 2.72], [2.341, 10.03, 3.553], [0.619, 5.781, 1.863], [2.444, 10.028, 6.862], [8.009, 10.032, 9.915], [5.795, 7.833, 2.872], [0.309, 8.724, 1.212], [4.276, 2.335, 4.813], [4.228, 5.336, 5.043], [0.325, 5.453, 8.88], [5.346, 9.693, 8.959], [0.557, 0.81, 8.763], [7.714, 10.531, 3.566], [9.534, 7.082, 10.647], [2.019, 5.526, 6.888], [8.339, 7.662, 4.944], [2.519, 4.142, 9.43], [3.325, 2.308, 0.047], [7.341, 6.058, 8.534], [10.105, 3.166, 5.872], [0.837, 7.834, 5.172], [3.242, 1.696, 8.62], [4.706, 10.374, 0.414], [5.381, 3.968, 0.091], [9.552, 10.825, 1.575], [10.311, 9.235, 9.374], [4.858, 0.197, 6.738], [5.215, 10.003, 4.29], [6.095, 1.833, 9.477], [2.622, 4.262, 2.596], [3.574, 8.149, 5.398], [1.102, 7.756, 8.332], [0.927, 1.357, 0.557], [3.686, 7.858, 8.401], [2.645, 6.97, 10.655], [3.843, 1.347, 2.423], [10.534, 3.658, 0.004], [0.908, 5.241, 4.457], [10.61, 10.178, 6.902], [8.55, 3.387, 1.946], [2.684, 7.029, 3.186]], "Si": [[1.081, 4.601, 2.934], [9.31, 3.274, 9.9], [9.264, 10.835, 3.21], [6.625, 7.483, 1.524]], "Y": [[6.637, 1.365, 7.076], [3.062, 1.458, 6.411], [2.622, 0.037, 1.238], [8.728, 3.502, 4.253], [9.388, 5.391, 1.234], [5.784, 1.096, 3.469]]}}, "run_times": ["melt and quench on the learned potential PET-MAD-S 1.6 (with VASP's single points, to correct its pressure), 6 runs (96 to 102 atoms): 4,410 to 7,072 s each on 4 vCPUs (AMD EPYC).", "r²SCAN+rVV10 relaxation in VASP, 6 runs (96 to 102 atoms): 265 to 920 s each on 16 vCPUs (AMD EPYC, Intel Xeon).", "r²SCAN response to a field in VASP, 4 runs (96 to 102 atoms): 950 to 1,262 s each on 16 vCPUs (AMD EPYC, Intel Xeon).", "r²SCAN+rVV10 force constants in VASP, 4 runs (96 to 102 atoms): 527 to 805 s each on 16 vCPUs (AMD EPYC, Intel Xeon).", "r²SCAN+rVV10 elastic constants in VASP, 6 runs (96 to 102 atoms): 937 to 3,769 s each on 16 vCPUs (AMD EPYC, Intel Xeon).", "HSE06 levels in VASP, 4 runs (96 to 102 atoms): 276 to 357 s each on 16 vCPUs (AMD EPYC).", "r²SCAN optical spectrum in VASP, 4 runs (96 to 102 atoms): 806 to 1,593 s each on 16 vCPUs (AMD EPYC)."]}